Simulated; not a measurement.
{"formula": "NaMgNpCl6", "space_group": "P-31c", "property": "orbital make-up of the electronic states", "method": {"name": "r²SCAN+U (U = 1 eV on Np), with Löwdin's projections of the states", "program": "dft", "known_error": "We haven't tested it with a U on an f shell, and without a U another choice of orbitals often changes a share by 10 to 60% of itself, and typically moves a centre by 0.1 eV, or by 0.3 for an early metal's d and 0.7 for a metal's p."}, "notes": ["The DFT code projects the states on free atoms' orbitals, made orthogonal by Löwdin's method, and our own script averages over energy, so counts and shares are approximate.", "A shell's centre is the mean energy of the middle 80% of its filled states, over all its element's atoms, and its marks are the means around their 10% and 90% points. Its count includes its share of the bonds, so a formally empty shell has one too.", "Energies are from the valence-band top, and states are counted down to −12 eV, or −17 for Np 6d and Cl 3p. A shell may have gaps between its marks, so its centre is a mean and needn't be a level. Weight in a distant band can pull a mark far out, and the centre too.", "The U lowers the filled states of the shell that it acts on and raises the empty ones, so these figures depend on its size.", "In reality the 5f states of Np are much changed by spin–orbit coupling and by correlation, which are left out, so their figures are only a rough guide.", "The shares of the highest filled and the lowest empty state are means over any states that are degenerate with them. Those within 0.3 eV can differ, since a flatter band nearby can outweigh that state.", "The rest of the states lies in shells that aren't named, such as most elements' outer s, or in no orbital, as between the atoms. Most metals' empty p shells aren't projected on, so their neighbours' counts and shares take in part of that weight.", "The d shell of Np is wide enough to take in part of the neighbours' states, so its weight in the filled states can be too high.", "The remaining notes are on the crystal's structure and ground state.", "The ground state's moments on neptunium are the spins alone, without the orbital moments that spin–orbit coupling brings. The real moments on neptunium, and their order, may be quite different, or they may vanish.", "With spin–orbit coupling a gap in r²SCAN+U is usually too narrow, so it needn't be nearer the real one than the gap without.", "r²SCAN+U can choose the wrong magnetic order, or give one to a crystal that really has none."], "caution": "The crystal's structure or ground state is in some doubt; see the notes after the results.", "values": {"filled_shells": {"Np 6d": {"electrons_per_atom": 1.6, "centre_eV": null, "lower_mark_eV": null, "upper_mark_eV": -2.7}, "Np 5f": {"electrons_per_atom": 4.2, "centre_eV": -0.19, "lower_mark_eV": -1.8, "upper_mark_eV": 0.0}, "Cl 3p": {"electrons_per_atom": 5.6, "centre_eV": -3.11, "lower_mark_eV": -4.3, "upper_mark_eV": -2.2}}, "shares_within_0.3_eV_of_the_valence_band_top_percent": {"Np 5f": 92, "Cl 3p": 7, "the rest": 1}, "shares_within_0.3_eV_of_the_conduction_band_bottom_percent": {"Np 5f": 96, "Cl 3p": 3, "the rest": 1}, "shares_of_the_highest_filled_state_percent": {"Np 5f": 84, "Cl 3p": 15, "the rest": 1}, "shares_of_the_lowest_empty_state_percent": {"Np 5f": 97, "Cl 3p": 1, "the rest": 1}, "other_spins_edge_below_the_valence_band_top_eV": 1.93, "other_spins_edge_above_the_conduction_band_bottom_eV": 0.84, "top_and_bottom_have_opposite_spins": false}, "structure": {"cell": {"a": 6.811, "c": 12.037}, "sites": [["Na", "2b", 0, 0, 0], ["Mg", "2c", "1/3", "2/3", 0.25], ["Np", "2d", "2/3", "1/3", 0.25], ["Cl", "12i", 0.0282, 0.3642, 0.1313]], "relaxed_in": "r²SCAN+U (U = 1 eV on Np)", "starting_structure": "a calculated one from the Alexandria database"}, "ground_state": {"method": "r²SCAN+U", "program": "dft", "energy_above_hull_meV_per_atom": 50, "magnetic_order": "ferromagnetic", "kind_of_order_is_decided_in_this_method": false}, "notes_on_the_results": {"notes": ["Part of Np 6d lies far down, among the s bands, which pull its lower mark down to −15.3 eV, and can pull its centre too, which comes out at −5.83 eV, so neither is given as a value.", "The remaining notes are on the crystal's structure and ground state.", "The magnetic order is undecided, since the lowest states are too close to rank with confidence.", "The electrons with a U may settle in several states, and this is the lowest that a search found in this cell."]}, "run_times": {"this_property": ["r²SCAN+U single point with density of states (18 atoms, 75 k-points, 500-point k-mesh for the density of states, spin-polarised): 85 s on 16 vCPUs (Intel Xeon)."]}}